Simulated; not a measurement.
{"formula": "KSbF6", "space_group": "P4_2/mcm", "property": "Seebeck coefficient against doping and temperature", "of": {"carriers": "holes"}, "method": {"name": "Boltzmann equation at a constant relaxation time, on r²SCAN's bands with spin–orbit coupling", "program": "The DFT code and BoltzTraP2 26.3.1", "known_error": "In our only tests with gaps over 1 eV in r²SCAN, on three oxides and TiCoSb, whose gaps reach 2.2 eV, it fell short of all 14 measured coefficients, typically by a third. Our checks add no k-points between the lines that a note describes, so a value can occasionally be off by several times what they show, above all where many bands cross near an edge, as in a supercell."}, "notes": ["Each mass is that of one parabolic band with as many holes and the same conductivity or Seebeck coefficient.", "The values without an axis are for grains of all orientations side by side.", "While one sign of carrier conducts, the coefficient depends on how the relaxation time changes with energy, and not on its length. The second set of values has scattering in proportion to the density of states, which in doped crystals missed measurements by more, nearly always falling short, and sometimes had the wrong sign.", "Doping only moves the Fermi level in the static crystal's bands, which is crude at 10²¹ per cm³. Phonon drag and polarons are left out, and whether the crystal can be so doped or so heated isn't calculated.", "The remaining notes are on the crystal's structure and ground state.", "The gap of a halide in r²SCAN is typically 25 to 35% too narrow, by our tests."], "caution": "Some of these results are doubtful; see the notes after them.", "values": {"net_doping_per_cm3": [1e+18, 1e+19, 1e+20, 1e+21], "seebeck_coefficient_microvolt_per_K": {"300 K": [809, 611, 414, 223], "600 K": [883, 684, 486, 288], "900 K": [924, 725, 527, 329]}, "seebeck_coefficient_with_scattering_by_density_of_states_microvolt_per_K": {"300 K": [717, 519, 322, 136], "600 K": [840, 642, 444, 251], "900 K": [937, 739, 541, 348]}, "seebeck_coefficient_by_axis_microvolt_per_K": {"a": {"300 K": [778, 580, 383, 194], "600 K": [869, 670, 472, 276], "900 K": [904, 705, 507, 309]}, "c": {"300 K": [833, 635, 437, 242], "600 K": [891, 692, 494, 295], "900 K": [934, 735, 537, 339]}}, "conductivity_over_relaxation_time_1e18_per_ohm_m_s": {"300 K": [0.002, 0.02, 0.19, 1.8], "600 K": [0.001, 0.01, 0.1, 0.99], "900 K": [0.00076, 0.0076, 0.075, 0.74]}, "conductivity_over_relaxation_time_by_axis_1e18_per_ohm_m_s": {"a": {"300 K": [0.0013, 0.013, 0.13, 1.1], "600 K": [0.00058, 0.0058, 0.057, 0.54], "900 K": [0.00039, 0.0039, 0.039, 0.37]}, "c": {"300 K": [0.0033, 0.033, 0.33, 3.2], "600 K": [0.002, 0.02, 0.2, 1.9], "900 K": [0.0015, 0.015, 0.15, 1.5]}}, "fermi_level_below_the_valence_band_top_eV": {"300 K": [-0.18, -0.12, -0.06, 0.0], "600 K": [-0.43, -0.31, -0.2, -0.07], "900 K": [-0.7, -0.52, -0.34, -0.16]}, "conductivity_mass_in_electron_masses": {"300 K": [14, 14, 15, 16], "600 K": [27, 27, 27, 28], "900 K": [37, 37, 37, 38]}, "seebeck_mass_in_electron_masses": {"300 K": [12, 12, 12, 12], "600 K": [10, 10, 10, 10], "900 K": [9.3, 9.3, 9.3, 9.2]}, "highest_power_factor_over_relaxation_time_1e10_W_per_m_K2_s": {"300 K": 8.7, "600 K": 8.2, "900 K": 8.0}, "doping_at_that_power_factor_per_cm3": {"300 K": 1e+21, "600 K": 1e+21, "900 K": 1e+21}, "seebeck_coefficient_at_that_power_factor_microvolt_per_K": {"300 K": 223, "600 K": 288, "900 K": 329}, "gap_of_these_bands_eV": 6.25}, "structure": {"cell": {"a": 5.231, "c": 9.71}, "sites": [["K", "2b", 0, 0, 0.25], ["Sb", "2c", 0.5, 0.5, 0], ["F", "4i", 0.243, 0.243, 0], ["F", "8o", 0.3181, 0.3181, 0.3632]], "relaxed_in": "r²SCAN", "starting_structure": "a calculated one from the Materials Project"}, "ground_state": {"method": "r²SCAN", "program": "dft", "energy_above_hull_meV_per_atom": 0, "magnetic_order": "none"}, "notes_on_the_results": {"notes": ["The holes are so heavy that they may hop rather than move in bands, which the calculation assumes.", "The bands have a gap of 6.25 eV, against a gap of 6.24 eV without spin–orbit coupling.", "Within 0.3 eV of their top, the valence bands have maxima at Γ (one valley), at X (2 valleys, 0.03 eV lower), at Z (one valley, 0.06 eV lower), at a point near k = (0.32, 0, 0) (one valley, 0.07 eV lower) and further off at other points. Here k is in the reciprocal axes of the conventional cell. Valleys with a barrier of under 15 meV between them count as one. Where two bands cross, the interpolation can make the crossing look like a valley.", "The sums count the calculated bands' states within 1.2 eV of the band edges, with BoltzTraP2's limit on the Fermi function's argument (fd._FD_XMAX) set to 60. For the second set, our script finds the mean squared velocity at each energy in bins of 0.005 meV, on up to eight randomly shifted k-meshes.", "BoltzTraP2 interpolated the bands from 133 k-points that symmetry leaves distinct, and misses further points near the edges by about 1 meV. The crystal's lattice planes lie up to 9.7 Å apart, so each k-point near a band edge was put on a line of 12 across the zone, at right angles to those planes. As a check, the sums were repeated with lines of half as many, and with a Fourier series that is smoother from one line to the next, each time with other random shifts. That changes the given tables of Seebeck coefficients and conductivities by 4% or less, with a coefficient's size taken as at least 86 μV/K and at most 500.", "The highest power factor is sought among the dopings of 10¹⁷ to 10²¹ per cm³ that give the coefficient the carriers' own sign, and leave the Fermi level within 0.5 eV of the gap. At 300, 600 and 900 K it is still rising at one of those limits."]}, "run_times": {"this_property": ["r²SCAN+SOC single point with band energies, 2 runs (16 atoms, 36 k-points): 13 s (bands at 24 k-points) and 18 s (bands at 47 k-points) on 16 vCPUs (AMD EPYC).", "r²SCAN+SOC single point with band energies (16 atoms, 36 k-points, bands at 92 k-points): 58 s on 16 vCPUs (Intel Xeon).", "BoltzTraP2, band interpolation and Boltzmann transport, 3 runs (16 atoms, 24 bands): from 30 s (72 irreducible k-points) to 42 s (133 irreducible k-points) on 4 vCPUs (AMD EPYC), summing to 1.8 min.", "BoltzTraP2, band interpolation and search for valleys (16 atoms, 24 bands, 47 irreducible k-points): 3 s on 4 vCPUs (Intel Xeon).", "Together these used 31 vCPU-minutes."]}}